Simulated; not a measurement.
{"formula": "C20H28AuS6", "space_group": "P-1", "property": "orbital make-up of the electronic states", "method": {"name": "r²SCAN+rVV10, with Löwdin's projections of the states", "program": "our DFT code", "known_error": "In our tests on 61 crystals, our DFT code and VASP agreed within 0.05 eV on a centre and 1 point on a share nine times in ten, but another choice of orbitals often changes a share by 10 to 60% of itself, and typically moves a centre by 0.1 eV, or by 0.3 for an early metal's d and 0.7 for a metal's p."}, "notes": ["Our DFT code projects the states on free atoms' orbitals, made orthogonal by Löwdin's method, and our own script averages over energy, so counts and shares are approximate.", "A shell's centre is the mean energy of the middle 80% of its filled states, over all its element's atoms, and its marks are the means around their 10% and 90% points. Its count includes its share of the bonds, so a formally empty shell has one too.", "Energies are from the Fermi level, and states are counted down to −12 eV, or −17 for C 2p and S 3p. A shell may have gaps between its marks, so its centre is a mean and needn't be a level. Weight in a distant band can pull a mark far out, and the centre too.", "Densities of states are of both spins, and are converged to about 5%, except beside narrow peaks and in dips. Those at the Fermi level are averaged over about 0.1 eV, so beside a steep edge they take in its tail.", "The rest of the states lies in shells that aren't named, such as most elements' outer s, or in no orbital, as between the atoms. Most metals' empty p shells aren't projected on, so their neighbours' counts and shares take in part of that weight.", "These states are calculated without spin–orbit coupling, which would split Au 5d."], "values": {"filled_shells": {"Au 5d": {"electrons_per_atom": 9.1, "centre_eV": -5.61, "lower_mark_eV": -7.7, "upper_mark_eV": -3.7}, "C 2p": {"electrons_per_atom": 3.2, "centre_eV": null, "lower_mark_eV": null, "upper_mark_eV": -3.1}, "H 1s": {"electrons_per_atom": 0.7, "centre_eV": -5.73, "lower_mark_eV": -9.6, "upper_mark_eV": -3.9}, "S 3p": {"electrons_per_atom": 4.1, "centre_eV": -4.13, "lower_mark_eV": -8.3, "upper_mark_eV": -1.3}}, "states_at_the_fermi_level_per_eV_per_atom": 0.062, "mean_states_per_eV_per_atom_in_ranges_from_the_fermi_level": {"−1.5 to 0 eV": 0.085, "−0.3 to 0 eV": 0.051, "0 to 0.3 eV": 0.06, "0 to 1.5 eV": 0.036}, "shares_at_the_fermi_level_percent": {"S 3p": 53, "C 2p": 41, "Au 5d": 3, "H 1s": 1, "the rest": 2}, "states_at_the_fermi_level_per_eV_per_atom_of_its_element": {"Au 5d": 0.095, "C 2p": 0.07, "H 1s": 0.001, "S 3p": 0.3}}, "structure": {"cell": {"a": 5.742, "b": 8.09, "c": 12.168, "alpha": 96.59, "beta": 98.63, "gamma": 98.14}, "sites": [["Au", "1a", 0, 0, 0], ["C", "2i", 0.0246, 0.4983, 0.283], ["C", "2i", 0.0704, 0.3539, 0.6574], ["C", "2i", 0.1809, 0.6251, 0.7848], ["C", "2i", 0.2084, 0.5639, 0.2133], ["C", "2i", 0.2803, 0.9566, 0.6184], ["C", "2i", 0.3121, 0.7735, 0.6266], ["C", "2i", 0.3413, 0.7389, 0.7467], ["C", "2i", 0.4674, 0.182, 0.1657], ["C", "2i", 0.4861, 0.2752, 0.433], ["C", "2i", 0.4934, 0.2321, 0.0617], ["H", "2i", 0.0773, 0.7403, 0.3892], ["H", "2i", 0.1128, 0.4322, 0.3468], ["H", "2i", 0.1325, 0.6421, 0.1542], ["H", "2i", 0.1274, 0.9866, 0.6557], ["H", "2i", 0.1733, 0.2929, 0.7192], ["H", "2i", 0.1862, 0.3956, 0.599], ["H", "2i", 0.1472, 0.6937, 0.5824], ["H", "2i", 0.2513, 0.978, 0.5307], ["H", "2i", 0.2723, 0.4613, 0.1663], ["H", "2i", 0.3161, 0.1941, 0.398], ["H", "2i", 0.3619, 0.6431, 0.2677], ["H", "2i", 0.4382, 0.0441, 0.6624], ["H", "2i", 0.4638, 0.4052, 0.4251], ["H", "2i", 0.4744, 0.7366, 0.4778], ["S", "2i", 0.2111, 0.0518, 0.1821], ["S", "2i", 0.2558, 0.6185, 0.9277], ["S", "2i", 0.3029, 0.1633, 0.9374]], "relaxed_in": "r²SCAN+rVV10", "starting_structure": "a measured one from the Crystallography Open Database"}, "ground_state": {"method": "r²SCAN+rVV10", "program": "our DFT code", "energy_above_hull_meV_per_atom": 91, "magnetic_order": "none"}, "notes_on_the_results": {"notes": ["Part of C 2p lies far down, among the s bands, which pull its lower mark down to −12.1 eV, and can pull its centre too, which comes out at −6.22 eV, so neither is given as a value.", "Within 1.5 eV of the Fermi level the density of states, per eV and atom and averaged over about 0.1 eV, is highest (0.23) at −1.35 eV. It stays above half of that from −1.43 to −1.18 eV. Within 1.5 eV of the Fermi level it is lowest (0.000) at the upper end of that range.", "The remaining notes are on the crystal's structure and ground state.", "The ground state's Fermi level lies about 1.4 eV above a gap of about 0.9 eV, with 7 electrons between them for every 55 atoms, and about 0.2 eV below a gap of about 0.6 eV, with 1 hole between them for every 55 atoms."]}, "run_times": {"this_property": ["Our DFT code, r²SCAN+rVV10 single point with density of states (55 atoms, 105 k-points, 648-point k-mesh for the density of states): 3.5 min on 16 vCPUs (Intel Xeon)."]}}